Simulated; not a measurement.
{"subject": "GaN with B on 1.39% of the Ga sites (6.1×10²⁰ cm⁻³)", "series": ["Dopants on 1.39% of the Ga sites of GaN (6.1×10²⁰ cm⁻³)", "B on Ga in GaN"], "host": {"name": "GaN", "space_group": "P6_3mc", "conventional_vectors_ang": {"a": [1.592, 2.757, 0.0], "b": [1.592, -2.757, 0.0], "c": [0.0, 0.0, -5.184]}, "about": "Its lattice was relaxed beforehand in our DFT code, with r²SCAN.", "conduction_edge_at": "Γ", "valence_edge_at": "Γ"}, "cell": {"about": "One neutral dopant in a periodic cell with the undoped lattice, so the dopants form an ordered array, all of them substitutional, with no pairs, clusters or compensating defects. It doesn't show whether so much can be dissolved, or how much of it would be active in a real sample. In particular, one neutral dopant can't form a negative DX centre by taking another's electron.", "formula": "Ga71N72B", "nearest_dopants_apart_ang": 11.0, "vectors_ang": [[0.0, 11.029, 0.0], [-9.552, 5.515, 0.0], [0.0, 0.0, 15.553]]}, "structure": {"method": "r²SCAN in VASP 6.6.1 (our patched build), on a k-mesh of 3×3×3, through Γ, with our own optimiser. PBEsol first relaxed 6 starts with no symmetry in a cell of 72 atoms: the dopant on its site, with its neighbours moved out or in, with a bond broken in either of two ways, and shaken. r²SCAN then relaxed the lowest few there, each with the symmetry that it nearly had, and the best once more with no symmetry and a bond stretched. The lowest, and up to three others that might be lower at this concentration, were then relaxed in this cell. A form with less symmetry is taken only if it's lower by about 0.03 eV. In r²SCAN, a dopant whose valence differs from the replaced atom's began with a moment, and unless one is given lost it, or was lower without it. A hybrid's own relaxation, which wasn't run, might trap a carrier that this leaves free.", "site": "Ga site, beside 4 N", "point_group": "3m", "keeps_the_site's_symmetry": true, "dopant's_move_ang": 0.01, "bonds_ang": ["N 1.665", "N 1.665", "N 1.665", "N 1.670"], "the_replaced_atom's_bonds_ang": ["N 1.946", "N 1.946", "N 1.946", "N 1.954"], "atoms_near_the_dopant_ang": ["B 0.000 0.000 0.000", "N 0.000 1.570 -0.553", "N -1.360 -0.785 -0.553", "N 1.360 -0.785 -0.553", "N 0.000 0.000 1.670", "Ga 0.000 1.799 2.515", "Ga -1.558 -0.900 2.515", "Ga 1.558 -0.900 2.515", "Ga 0.000 1.783 -2.540", "Ga -1.544 -0.891 -2.540", "Ga 1.544 -0.891 -2.540", "Ga -1.570 2.685 -0.003", "Ga 3.110 0.017 -0.003", "Ga 1.570 2.685 -0.003", "Ga -1.540 -2.702 -0.003", "Ga -3.110 0.017 -0.003", "Ga 1.540 -2.702 -0.003", "N 0.000 0.000 -3.271", "N -1.594 2.750 1.943", "N 3.179 0.005 1.943", "N 1.594 2.750 1.943", "N -1.585 -2.755 1.943", "N -3.179 0.005 1.943", "N 1.585 -2.755 1.943", "N 3.196 1.845 -0.644", "N 0.000 -3.691 -0.644", "N -3.196 1.845 -0.644"]}, "lattice_strain": {"method": "r²SCAN in VASP 6.6.1 (our patched build): the doped cell's stress, less the undoped cell's and corrected for the plane waves' cutoff and the forces left on its atoms, over the host's stiffness. This is the strain that would free the cell, to first order, averaged over the dopant's orientations. It includes the free carriers' own effect. The bands below are at the undoped lattice, and the gap's further change is the undoped host's under this strain, in r²SCAN.", "known_error": "Against measured lattices, for 17 dopants in Si, Ge, diamond, GaAs, GaSb and two oxides, the median error in the strain over the dopants' density was 0.25 Å³, or 9%, with every sign right, which passed our check. In those oxides, Nb's in SrTiO₃ was 1% too large, and Sn's in In₂O₃ 37% too small. It has no layered host.", "mean_linear_strain_percent": -0.262, "by_axis_percent": {"across c": -0.268, "along c": -0.251}, "linear_strain_over_the_dopants'_density_ang3": -4.3, "gap's_further_change_eV": 0.054}, "bands": {"method": "Each method is a self-consistent run in VASP 6.6.1 (our patched build) on the structure above, with a Gaussian smearing of 0.08 eV and no spin–orbit coupling. Our own script unfolds its orbitals by projecting them on the host's Bloch states. A doped cell's band edge is where most of the weight of the host's edge state has gone, so the dopant's own states may lie in the gap beyond it. Where the dopant splits degenerate states, an edge or valley is the mean of those that fold onto one k-point of the cell. Changes are from the same cell with no dopant, and an edge's own shift is against the mean potential at the cores of the host's atoms beyond the dopant's neighbours. A share on an atom is that of the weight within all the atoms' spheres. Carriers count as free where over half of their orbital (or 35%, if that gives a whole number of them) lies on the host's few states nearest the edge, or nearly all on its nearest dozen, and the edge itself holds some. Two filled orbitals that share one such state evenly count as one. The plane waves reach 430 eV, with the PAW files B_GW, Ga_d_GW and N_GW. The array folds host states near the conduction edge onto each other, and the dopant's self-consistent potential mixes them. The scattering potential is the root-mean-square matrix element between those that first become nearly level, about 0.65 eV from the edge and 0.40 Å⁻¹ apart, times the cell's volume. Where a second band is nearly level at the same wavevector, the mean includes the element with it too, which may be zero by symmetry. In the Born approximation the rate of scattering between them goes as its square. It isn't a mobility, and says nothing of scattering between other states. It's left out where the dopant mixes them strongly with further levels.", "known_error": "For 11 isovalent dopants in tetrahedral hosts and In₂O₃, HSE06's change of gap, with the lattice free, always had the measured sign, and a median error of 0.02 eV, or 18% (15 to 34% in the meta-GGAs). It missed our check on the differences between one host's dopants. In our tests on F in ZnO and Al in Si, a cutoff of 620 eV with finer grids moved the meta-GGAs' change of gap, Fermi level and mass by at most 1%. For Al in 54 atoms of Si, a finer k-mesh moved HSE06's by 3%, 1% and under 1%. The array's shape matters. For 147 dopants in two shapes of cell, scaled to one concentration, r²SCAN's change of gap differed by a median of 0.012 eV (28% of it), and for one in ten by over 0.04 eV, or more than its own size. ", "r²SCAN, a meta-GGA": {"k_mesh": "3×3×3, through Γ", "spin": "It was run without spin.", "outcome": "It gives no free carriers.", "undoped_gap_eV": 2.326, "gap_change_eV": -0.022, "conduction_edge": {"shift_eV": -0.015, "weight_kept_percent": 99, "on_the_dopant_percent": 0.4}, "valence_edge": {"shift_eV": 0.007, "weight_kept_percent": 98, "on_the_dopant_percent": 0.1}, "gap_between_the_cell's_filled_and_empty_bands_at_the_k_points_run_eV": 2.302, "conduction_band_at_the_level_that_one_electron_for_each_dopant_would_reach": {"slope_over_the_undoped_band's": 0.99, "with_only_the_seven_nearest_put_down_to_the_array": 0.99, "with_the_array's_own_slowing": 0.99, "weight_kept_percent": 99, "on_the_dopant_percent": 0.3, "on_the_replaced_atom_when_undoped_percent": 0.5}, "scattering_potential_for_electrons_eV_ang3": 34.0}, "TASK, a meta-GGA made for band gaps": {"k_mesh": "3×3×3, through Γ", "spin": "It was run without spin.", "outcome": "It gives no free carriers.", "undoped_gap_eV": 2.982, "gap_change_eV": -0.027, "conduction_edge": {"shift_eV": -0.018, "weight_kept_percent": 99, "on_the_dopant_percent": 0.4}, "valence_edge": {"shift_eV": 0.009, "weight_kept_percent": 98, "on_the_dopant_percent": 0.1}, "gap_between_the_cell's_filled_and_empty_bands_at_the_k_points_run_eV": 2.954, "conduction_band_at_the_level_that_one_electron_for_each_dopant_would_reach": {"slope_over_the_undoped_band's": 0.99, "with_only_the_seven_nearest_put_down_to_the_array": 0.99, "with_the_array's_own_slowing": 0.99, "weight_kept_percent": 99, "on_the_dopant_percent": 0.3, "on_the_replaced_atom_when_undoped_percent": 0.5}, "scattering_potential_for_electrons_eV_ang3": 34.0}, "LAK, a meta-GGA made for gaps and bonding": {"k_mesh": "3×3×3, through Γ", "spin": "It was run without spin.", "outcome": "It gives no free carriers.", "undoped_gap_eV": 2.699, "gap_change_eV": -0.029, "conduction_edge": {"shift_eV": -0.019, "weight_kept_percent": 99, "on_the_dopant_percent": 0.4}, "valence_edge": {"shift_eV": 0.01, "weight_kept_percent": 98, "on_the_dopant_percent": 0.1}, "gap_between_the_cell's_filled_and_empty_bands_at_the_k_points_run_eV": 2.668, "conduction_band_at_the_level_that_one_electron_for_each_dopant_would_reach": {"slope_over_the_undoped_band's": 0.99, "with_only_the_seven_nearest_put_down_to_the_array": 0.99, "with_the_array's_own_slowing": 0.99, "weight_kept_percent": 99, "on_the_dopant_percent": 0.3, "on_the_replaced_atom_when_undoped_percent": 0.5}, "scattering_potential_for_electrons_eV_ang3": 36.0}, "no_result": {"HSE06": "It wasn't run in this cell."}, "agreement": "The methods agree on the number of free carriers. At the undoped lattice the gap narrows in r²SCAN, TASK and LAK."}, "run_times": ["PBEsol relaxation of a doped cell in VASP, 6 runs (72 atoms): 429 to 579 s each on 8 vCPUs (AMD EPYC, Intel Xeon).", "r²SCAN relaxation of a doped cell in VASP, 3 runs (72 to 144 atoms): 1,590 to 5,265 s each on 32 vCPUs (AMD EPYC).", "r²SCAN bands of the doped cell in VASP (144 atoms): 2,852 s on 32 vCPUs (AMD EPYC).", "r²SCAN bands of the undoped cell in VASP (144 atoms): 2,691 s on 32 vCPUs (AMD EPYC).", "TASK bands of the doped cell in VASP (144 atoms): 1,680 s on 32 vCPUs (AMD EPYC).", "TASK bands of the undoped cell in VASP (144 atoms): 1,520 s on 32 vCPUs (AMD EPYC).", "LAK bands of the doped cell in VASP (144 atoms): 2,302 s on 32 vCPUs (AMD EPYC).", "LAK bands of the undoped cell in VASP (144 atoms): 2,446 s on 32 vCPUs (AMD EPYC).", "r²SCAN stress of the doped cell in VASP (144 atoms): 3,216 s on 32 vCPUs (Intel Xeon).", "r²SCAN stress of the undoped cell in VASP (144 atoms): 1,853 s on 32 vCPUs (AMD EPYC)."]}